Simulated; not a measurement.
{"reaction": "SnCl3(OSiH3) → SnCl3 + OSiH3", "what": "Loss of OSiH3 from trichloro(siloxo)tin as a radical, in the gas", "ligands": {"OSiH3": "siloxo"}, "about": "Each species is calculated as one uncharged molecule in vacuum, in its lowest form found, whatever its form in a real solid, liquid or vapour. Molecules are chosen to fill series, and some have never been made.", "series": ["Loss of OSiH3 from MCl3(OSiH3) as a radical, in the gas", "Loss of X from SnCl3X as a radical, in the gas"], "method": {"program": "The DFT code, in Gaussian basis sets, with all electrons and scalar relativity (X2C).", "structures": "Shapes, conformers and spins were searched with the learned potential OrbMol-v2. The lowest few of each spin were then relaxed in PBE0-D3(BJ), which also gave the harmonic vibrations. That used x2c-TZVPPall on C and H, and the energies' basis on other atoms.", "energies": "Single points on those structures, each with a search for lower electronic states, in x2c-TZVPPall (quadruple zeta from K on) with added diffuse functions, and with no counterpoise correction. Open shells are unrestricted, and so is a singlet where that lowers it. Each species has the spin that is lowest in ωB97M-V, which is the main method. ωB97M(2) is a double hybrid.", "CCSD(T)": "On restricted Hartree–Fock orbitals, in x2c-TZVPPall, plus MP2's change on going to x2c-QZVPPall with added diffuse functions. Hf to Hg instead have cc-pwCVTZ-PP and cc-pwCVQZ-PP, with core potentials. The valence is correlated, with any shells just under it, and the rest is frozen. It isn't extrapolated to a complete basis.", "thermal_terms": "An ideal gas at 1 bar, of rigid rotors with PBE0-D3(BJ)'s unscaled harmonic vibrations. The entropy of modes under about 100 cm⁻¹ is damped by Grimme's formula. Only one conformer counts, so entropies and free energies of floppy molecules are rough. All the methods share these terms, and the spin–orbit shift.", "charges_and_bond_orders": "Intrinsic charges and spin populations come from the DFT code's own form of intrinsic atomic orbitals, and bond orders are Wiberg–Mayer indices in similar orbitals.", "spin_orbit_coupling": "Its shift is that of self-consistent two-component PBE0, in a triple-zeta basis with spin–orbit core potentials on heavy atoms. A light degenerate radical has its first-order lowering instead, and a free F, Cl or Br atom has its hydride's shift plus that lowering (an atom's from the DFT code's built-in PBE atom)."}, "check_against_measurements": "This reaction counts as unchecked, as the check had too few cases like it. On 36 measured main-group bond enthalpies (nearly all to H, halogens or alkyls, and none of them to Ga or In), ωB97M-V is off by a mean of 10 kJ/mol (3.1%), and passes the marks that were set beforehand.", "check_of_the_search": "Of 139 random reactions that were searched again, with 2.5 times the effort and other random starts, 0 of 263 species and 2 of 32 saddles came out over 4 kJ/mol lower. The largest fall in a barrier was 41 kJ/mol (13%). The reaction enthalpies moved by a mean of 0.1 kJ/mol (0.04%). That leaves out 1 whose repeat hadn't ended.", "products_less_reactants": {"enthalpy_at_298_K_kJ_per_mol": {"ωB97M-V": 368.3, "PBE0-D3(BJ)": 350.7, "r²SCAN-D4": 344.8, "ωB97M(2)": 382.6, "CCSD(T)": 383.2}, "agreement": "The 5 values agree on its sign. They span 38 kJ/mol, or 10% of ωB97M-V's.", "its_parts_kJ_per_mol": {"ωB97M-V electronic energy": 379.0, "spin–orbit shift": -1.0, "PBE0-D3(BJ) zero-point energy": -10.5, "heating to 298 K": 0.8}, "PBE0-D3(BJ)_entropy_at_298_K_J_per_mol_K": 161, "ωB97M-V_Gibbs_energy_at_1_bar_kJ_per_mol": {"298 K": 320, "500 K": 285, "700 K": 250}, "D3(BJ)_dispersion's_part_of_PBE0's_value_kJ_per_mol": 10.1}, "the_broken_bond_in_PBE0-D3(BJ)": {"ligand": "OSiH3", "distances_Å": {"Sn–O": 1.92}, "bond_order": 0.73, "relaxed_force_constant_N_per_m": 365, "ligand's_intrinsic_charge_e": -0.46, "ligand's_Bader_charge_e": -0.62, "electronic_energy_to_part_the_unrelaxed_fragments_kJ_per_mol": 367, "their_relaxation_afterwards_kJ_per_mol": {"the rest": -6, "the ligand": -2}}, "ceilings_on_the_rate": {"method": "A rough ceiling, as no path was searched: the equilibrium constant, times the rate at which the two products would rejoin if every collision of hard spheres 5 Å across did so, and at most kT/h. A barrier to rejoining, a change of spin or the need to line up makes the real rate lower, perhaps by powers of ten. It's the forward rate alone, in the high-pressure limit, so a small molecule at a reactor's pressure can be far slower, and a surface far faster. The rates aren't checked against measurements, and an error of 10 kJ/mol changes one 8-fold at 300 °C. The methods share their entropies, whose error can be tenfold too, and isn't in the spread.", "200 °C": {"log10_of_the_rate_per_s": {"ωB97M-V": -22.2, "PBE0-D3(BJ)": -20.3, "r²SCAN-D4": -19.6, "ωB97M(2)": -23.8, "CCSD(T)": -23.8}, "spread_across_methods_in_powers_of_ten": 4.2, "in_ωB97M-V": {"set_by": "the products' parting", "ΔH_kJ_per_mol": 367, "log10_of_the_prefactor_of_exp(−ΔH/RT)_per_s": 18.3}}, "300 °C": {"log10_of_the_rate_per_s": {"ωB97M-V": -15.1, "PBE0-D3(BJ)": -13.5, "r²SCAN-D4": -12.9, "ωB97M(2)": -16.4, "CCSD(T)": -16.4}, "spread_across_methods_in_powers_of_ten": 3.5, "in_ωB97M-V": {"set_by": "the products' parting", "ΔH_kJ_per_mol": 366, "log10_of_the_prefactor_of_exp(−ΔH/RT)_per_s": 18.3}}, "400 °C": {"log10_of_the_rate_per_s": {"ωB97M-V": -10.0, "PBE0-D3(BJ)": -8.7, "r²SCAN-D4": -8.2, "ωB97M(2)": -11.2, "CCSD(T)": -11.2}, "spread_across_methods_in_powers_of_ten": 3.0, "in_ωB97M-V": {"set_by": "the products' parting", "ΔH_kJ_per_mol": 364, "log10_of_the_prefactor_of_exp(−ΔH/RT)_per_s": 18.2}}}, "species": [{"species": "SnCl3(OSiH3)", "name": "trichloro(siloxo)tin", "formula": "H3Cl3OSiSn", "spin": "singlet", "starts_relaxed": {"by the learned potential": 16, "by DFT, until clearly higher": 2}, "in_PBE0-D3(BJ)": {"bonds_to_the_centre": [{"ligand": "Cl", "count": 3, "distances_Å": {"Sn–Cl": 2.289}, "bond_order": 0.86, "relaxed_force_constant_N_per_m": 248, "ligand's_intrinsic_charge_e": -0.33}, {"ligand": "OSiH3", "count": 1, "distances_Å": {"Sn–O": 1.92}, "bond_order": 0.73, "relaxed_force_constant_N_per_m": 365, "ligand's_intrinsic_charge_e": -0.46}], "angles_degrees": {"Cl–Sn–Cl": [110, 111], "Cl–Sn–O": [108, 109]}, "centre's_charge_e": {"intrinsic": 1.46, "Bader": 2.2}, "dipole_moment_D": 0.59, "highest_filled_level_eV": -9.15, "orbital_gap_eV": 6.24, "zero_point_energy_kJ_per_mol": 86.2, "entropy_at_298_K_J_per_mol_K": 438, "strongest_harmonic_infrared_bands_[cm⁻¹,km/mol]": [[404, 131], [951, 126], [960, 698], [2219, 186], [2242, 114]], "atoms_Å": "Sn 0.000 0.000 0.000; Cl 1.128 -0.673 1.875; Cl -1.719 -1.453 -0.449; Cl -0.790 2.126 0.282; Si 1.503 -1.005 -2.755; O 1.213 0.010 -1.488; H 1.681 -2.399 -2.272; H 2.742 -0.534 -3.415; H 0.371 -0.971 -3.716"}}, {"species": "SnCl3", "name": "tin trichloride", "formula": "Cl3Sn", "spin": "doublet", "⟨S²⟩_in_ωB97M-V": 0.755, "starts_relaxed": {"by the learned potential": 16, "by DFT, until clearly higher": 3}, "in_PBE0-D3(BJ)": {"bonds_to_the_centre": [{"ligand": "Cl", "count": 3, "distances_Å": {"Sn–Cl": 2.331}, "bond_order": 0.89, "relaxed_force_constant_N_per_m": 207, "ligand's_intrinsic_charge_e": -0.33}], "angles_degrees": {"Cl–Sn–Cl": [108]}, "centre's_charge_e": {"intrinsic": 1.0, "Bader": 1.58}, "centre's_intrinsic_spin_population": 0.59, "dipole_moment_D": 1.97, "highest_filled_level_eV": -7.72, "orbital_gap_eV": 2.65, "zero_point_energy_kJ_per_mol": 8.3, "entropy_at_298_K_J_per_mol_K": 348, "strongest_harmonic_infrared_bands_[cm⁻¹,km/mol]": [[118, 6], [345, 10], [366, 146]], "atoms_Å": "Sn 0.000 0.000 0.000; Cl -1.473 1.237 1.317; Cl 0.089 1.012 -2.099; Cl 2.119 0.175 0.958"}}, {"species": "OSiH3", "name": "siloxyl radical", "formula": "H3OSi", "smiles": "[O][SiH3]", "spin": "doublet", "⟨S²⟩_in_ωB97M-V": 0.754}], "run_times": ["search over shapes, conformers and spins, with the learned potential OrbMol-v2, 3 runs (4 to 9 atoms): 13 to 26 s each on 4 vCPUs (AMD EPYC).", "PBE0-D3(BJ) relaxations and vibrations, in the DFT code, 3 runs (4 to 9 atoms): 57 to 462 s each on 4 vCPUs (AMD EPYC).", "single points in four functionals, with PBE0's charges and bond orders, in the DFT code, 3 runs (4 to 9 atoms): 24 to 93 s each on 4 vCPUs (AMD EPYC).", "PBE0 single points without and with spin–orbit coupling, in the DFT code, 3 runs (4 to 9 atoms): 12 to 43 s each on 4 vCPUs (AMD EPYC).", "CCSD(T) in a triple-zeta basis, and MP2 in a quadruple-zeta one, in the DFT code (9 atoms): 63 s on 16 vCPUs (AMD EPYC).", "CCSD(T) in a triple-zeta basis, and MP2 in a quadruple-zeta one, in the DFT code (4 atoms): 57 s on 8 vCPUs (AMD EPYC).", "CCSD(T) in a triple-zeta basis, and MP2 in a quadruple-zeta one, in the DFT code (5 atoms): 19 s on 4 vCPUs (AMD EPYC).", "PBE0-D3(BJ) single points of the two unrelaxed fragments, in the DFT code (4 atoms): 12 s on 4 vCPUs (AMD EPYC)."]}